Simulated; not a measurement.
{"guest": "Si", "face": "TiN(100)", "about": "Si in place of N, from the face inwards. That bears on whether it gathers at the face of a growing film of TiN, or is buried in it.", "method": "Plane-wave PAW DFT in VASP 6.6.1, with its usual datasets at 450 eV. rev-vdW-DF2 made the structures, from the proposals of the learned potential PET-MAD. RPBE, BEEF-vdW and r²SCAN+rVV10 are single points on those, with all lengths scaled to each one's own lattice. The face is an ideal one, in a small cell with no other defect, and energies are electronic unless they say otherwise. The slab is Ti48N48, 10.6 Å thick with its lowest 32 atoms held, in a cell of 0.72 nm² by 24.1 Å. Its k-mesh is 3×3 for structures and 4×4 shifted for energies, which are extrapolated from a Gaussian smearing of 0.2 eV, and have a dipole correction. The slab's runs have no spin, and each state was tested for a magnet from one start in rev-vdW-DF2. Against rev-vdW-DF2's, lengths are +1.1% in RPBE, +0.6% in BEEF-vdW, +0.0% in r²SCAN+rVV10. The guest is counted from solid Si, and the atom that it replaces from NH3 less 3/2 H2, in the gas, which needn't be in equilibrium with this compound.", "search": "One N atom was replaced in each of 3 of its planes. At each site, PET-MAD relaxed 32 starts up to 1.5 Å off the site, and DFT the lowest one or two that stayed within 2.4 Å of it and left the other atoms on theirs. Any structure in which whole planes of the film had slid was set aside, even if lower, since these values are for the unfaulted film. The guest may be lower between the atoms, on top of the face, or where a neighbour has filled the site, none of which is sought here, and nor is any barrier.", "known_errors": ["Our check against measurements, mostly quoted ones, had only lone atoms in pure metals, with no halogen and only two on a lattice site. It added the interstitials' zero-point energies. For the deepest H's energy against the enthalpy of solution in the bulk, in 14 cases (H), rev-vdW-DF2 was off by a mean 0.11 eV (24% of their mean size), and by 21% in the changes between them, which met our mark. The first figure is 42% in RPBE, 52% in BEEF-vdW and 23% in r²SCAN+rVV10. For the face's state against the deepest, beside the enthalpy of segregation, in 15 cases (C, S, Si and H), rev-vdW-DF2 was off by a mean 0.29 eV (23% of their mean size), and by 56% in the changes between them, which missed our mark. The first figure is 25% in RPBE, 25% in BEEF-vdW and 30% in r²SCAN+rVV10. Those on a lattice site were off by 0.70 eV (50%) and 0.75 eV (79%), against measurements that we had marked beforehand as weak.", "In random samples, the differences between a case's states and tops moved by a mean 0.01 eV (1% of their mean size) and at most 0.10 eV, in 174 cases, with two more k-points each way in rev-vdW-DF2. Lone atoms' formation energies then moved by a mean 0.01 eV (1% of their mean size) and at most 0.14 eV, in 171 cases. The Bader charges' grid wasn't tested.", "Our DFT code, a second code with its own datasets, differed on the energies between states and tops by a mean 0.02 eV (1% of their mean size) and at most 0.14 eV, in 122 cases, and in r²SCAN+rVV10 by a mean 0.02 eV (1% of their mean size) and at most 0.15 eV, in 122 cases. It didn't repeat the formation energies.", "On lattice sites, a larger slab moved those differences in rev-vdW-DF2 by a mean 0.11 eV (13% of their mean size) and at most 0.53 eV, in 18 cases, and the formation energies by a mean 0.09 eV (5% of their mean size) and at most 0.59 eV, in 20 cases.", "Between the atoms, a larger slab moved those differences in rev-vdW-DF2 by a mean 0.08 eV (4% of their mean size) and at most 0.37 eV, in 9 cases, and the formation energies by a mean 0.05 eV (4% of their mean size) and at most 0.20 eV, in 9 cases.", "With three times the starts, on the same potential, 1 of 119 states and 1 of 15 tops were new or over 0.05 eV lower."], "sites": [{"site_under_the_outermost_atoms_Å": 0.0, "the_guest_lies": "beside or over the vacancy, rather than in it", "formation_energy_eV": {"rev-vdW-DF2": 1.86, "RPBE": 1.22, "BEEF-vdW": 1.63, "r²SCAN+rVV10": 1.78, "range": "0.64 eV, 39% of their mean size", "signs": "agree"}, "energy_over_that_at_4.3_Å_eV": {"rev-vdW-DF2": -4.22, "RPBE": -4.0, "BEEF-vdW": -3.99, "r²SCAN+rVV10": -4.55, "range": "0.56 eV, 13% of their mean size", "signs": "agree"}, "in_rev-vdW-DF2": {"move_off_the_site_Å": 1.15, "height_over_the_clean_face's_outermost_atoms_Å": 1.15, "nearest_neighbours_Å": {"Ti": [2.55, 2.55, 2.55, 2.55]}, "bader_charge_e": -1.14, "largest_move_of_a_film_atom_Å": 0.13, "it_and_its_neighbours_Å": "Si 0.00 0.00 1.15; Ti 0.00 2.22 -0.10; Ti 2.22 0.00 -0.10; Ti -2.22 0.00 -0.10; Ti 0.00 -2.22 -0.10"}}, {"site_under_the_outermost_atoms_Å": 2.1, "the_guest_lies": "in the site", "formation_energy_eV": {"rev-vdW-DF2": 5.78, "RPBE": 4.99, "BEEF-vdW": 5.35, "r²SCAN+rVV10": 6.01, "range": "1.02 eV, 18% of their mean size", "signs": "agree"}, "energy_over_that_at_4.3_Å_eV": {"signs": "agree"}, "in_rev-vdW-DF2": {"move_off_the_site_Å": 0.18, "height_over_the_clean_face's_outermost_atoms_Å": -1.96, "nearest_neighbours_Å": {"Ti": [2.25, 2.28, 2.28, 2.28, 2.28, 2.39]}, "bader_charge_e": -0.91, "largest_move_of_a_film_atom_Å": 0.46, "it_and_its_neighbours_Å": "Si 0.00 0.00 -1.96; Ti 0.00 0.00 0.29; Ti -2.27 0.00 -2.20; Ti 0.00 -2.27 -2.20; Ti 0.00 2.27 -2.20; Ti 2.27 0.00 -2.20; Ti 0.00 0.00 -4.35"}}, {"site_under_the_outermost_atoms_Å": 4.3, "the_guest_lies": "in the site", "formation_energy_eV": {"rev-vdW-DF2": 6.08, "RPBE": 5.22, "BEEF-vdW": 5.62, "r²SCAN+rVV10": 6.33, "range": "1.11 eV, 19% of their mean size", "signs": "agree"}, "in_rev-vdW-DF2": {"move_off_the_site_Å": 0.08, "height_over_the_clean_face's_outermost_atoms_Å": -4.22, "nearest_neighbours_Å": {"Ti": [2.27, 2.27, 2.27, 2.27, 2.28, 2.28]}, "bader_charge_e": -0.94, "largest_move_of_a_film_atom_Å": 0.26, "it_and_its_neighbours_Å": "Si 0.00 0.00 -4.22; Ti 0.00 2.27 -4.18; Ti -2.27 0.00 -4.18; Ti 0.00 -2.27 -4.18; Ti 2.27 0.00 -4.18; Ti 0.00 0.00 -1.94; Ti 0.00 0.00 -6.50"}}], "doubts": ["Some of these results are doubtful; see the notes after them."], "notes_on_the_results": {"doubts": ["The state at 4.3 Å may be a magnet, as its test with spin gave no usable energy."]}, "run_times": ["rev-vdW-DF2 single points on a crystal at several volumes in VASP, 2 runs (2 atoms): 395 to 486 s each on 16 vCPUs (AMD EPYC).", "RPBE single points on a crystal at several volumes in VASP, 2 runs (2 atoms): 23 to 38 s each on 16 vCPUs (AMD EPYC).", "BEEF-vdW single points on a crystal at several volumes in VASP, 2 runs (2 atoms): 395 to 399 s each on 16 vCPUs (AMD EPYC).", "r²SCAN+rVV10 single points on a crystal at several volumes in VASP, 2 runs (2 atoms): 128 to 367 s each on 16 vCPUs (AMD EPYC).", "a search with the learned potential PET-MAD, 4 runs (96 atoms): 50 to 113 s each on 16 vCPUs (AMD EPYC).", "rev-vdW-DF2 relaxation of a slab in VASP, with the learned potential PET-MAD choosing the steps, 5 runs (96 atoms): 1,835 to 4,215 s each on 16 vCPUs (AMD EPYC, Intel Xeon).", "rev-vdW-DF2 single point on a slab in VASP, with Bader's charges by critic2, 4 runs (96 atoms): 1,274 to 1,587 s each on 16 vCPUs (AMD EPYC, Intel Xeon).", "RPBE, BEEF-vdW and r²SCAN+rVV10 single points on a slab in VASP, 4 runs (96 atoms): 3,925 to 8,777 s each on 16 vCPUs (AMD EPYC).", "rev-vdW-DF2 test for spin in VASP, 4 runs (96 atoms): 8,337 to 27,619 s each on 16 vCPUs (AMD EPYC, Intel Xeon).", "rev-vdW-DF2 relaxation of a molecule, and its single points in four functionals, in VASP, 2 runs (2 to 4 atoms): 132 to 197 s each on 16 vCPUs (AMD EPYC, Intel Xeon)."]}